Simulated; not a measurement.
{"formula": "IOF3", "space_group": "P2_12_12_1", "property": "dielectric response", "method": {"name": "r²SCAN perturbation theory for the field, and r²SCAN+rVV10 finite displacements for the vibrations, at 0 K", "program": "dft", "known_error": "In our tests against measurements, in r²SCAN, electronic permittivities of main-group and closed-shell compounds were typically 4% too high (65 crystals), and static ones under 20 were 4% off (85, mostly measured at room temperature)."}, "notes": ["The indices and the reflectance, at normal incidence, hold well below the gap and above the vibrations, and the polarisability is by Clausius and Mossotti's relation. A single permittivity is a mean over directions, and the single index and the reflectance follow from the mean electronic permittivity. The principal indices are listed lowest first, and the birefringence is their spread.", "Tensors have x along a and y in the plane of a and b, and a Born tensor is that of the atom at its site's listed position, with a row for each direction of the field. An element's sites are numbered in the structure's order.", "The listed frequencies are harmonic, at Γ and transverse, with each degenerate set given once. Stability away from Γ wasn't calculated.", "The static permittivity is for a cell that keeps its shape, so it leaves out any part from a piezoelectric strain.", "The values leave out spin–orbit coupling.", "The remaining notes are on the crystal's structure and ground state.", "The gap of a halide in r²SCAN+rVV10 is typically 25 to 35% too narrow, by our tests.", "With spin–orbit coupling a gap in r²SCAN+rVV10 is usually too narrow, so it needn't be nearer the real one than the gap without."], "caution": "The crystal's structure or ground state is in some doubt; see the notes after the results.", "values": {"static_permittivity": 7.91, "electronic_permittivity": 2.96, "ionic_permittivity": 4.95, "refractive_index": 1.72, "principal_refractive_indices": [1.663, 1.745, 1.754], "birefringence": 0.092, "reflectance_below_the_gap": 0.07, "electronic_polarisability_Å3_per_formula_unit": 6.99, "static_permittivity_tensor": [[10.4, 0, 0], [0, 5.18, 0], [0, 0, 8.14]], "electronic_permittivity_tensor": [[3.08, 0, 0], [0, 2.76, 0], [0, 0, 3.04]], "born_charges_e": [{"site": "I", "mean": 4.96, "tensor": [[5.35, 0.34, 0.24], [-1.02, 4.28, 0.35], [0.36, 0.07, 5.25]]}, {"site": "O", "mean": -1.67, "tensor": [[-2.33, -1.26, -1.07], [-0.66, -1.4, -0.53], [-0.8, -0.86, -1.29]]}, {"site": "F1", "mean": -1.28, "tensor": [[-0.73, 0.26, 0.62], [0.24, -1.14, -0.78], [0.58, -1.07, -1.95]]}, {"site": "F2", "mean": -0.95, "tensor": [[-1.42, -0.02, 0.48], [0.47, -0.48, -0.31], [0.81, -0.15, -0.95]]}, {"site": "F3", "mean": -1.06, "tensor": [[-0.87, 0.23, -0.53], [0.6, -1.26, 0.89], [-0.57, 0.49, -1.06]]}], "infrared_active_frequencies_cm-1": [55, 61, 64, 87, 91, 93, 101, 105, 121, 124, 136, 137, 164, 166, 175, 184, 185, 204, 238, 239, 243, 248, 255, 271, 288, 349, 353, 373, 435, 435, 481, 510, 525, 526, 534, 549, 574, 609, 622, 713, 805, 824], "permittivity_that_each_adds": [0.47, 0.41, 0.1, 0.05, 0.0, 0.19, 0.0, 0.12, 0.01, 0.18, 0.01, 0.0, 0.03, 0.3, 0.07, 0.19, 0.51, 0.19, 0.0, 0.1, 0.01, 0.03, 0.04, 0.36, 0.09, 0.02, 0.0, 0.08, 0.0, 0.0, 0.55, 0.0, 0.02, 0.01, 0.3, 0.15, 0.06, 0.08, 0.0, 0.11, 0.03, 0.04], "other_optical_frequencies_cm-1": [34, 60, 81, 100, 125, 136, 172, 235, 264, 285, 370, 510, 522, 601, 712], "highest_polar_longitudinal_frequency_cm-1": 848}, "structure": {"cell": {"a": 4.954, "b": 5.37, "c": 11.132}, "sites": [["I", "4a", 0.1563, 0.0667, 0.0903], ["O", "4a", 0.1854, 0.6578, 0.5315], ["F", "4a", 0.0335, 0.2813, 0.2197], ["F", "4a", 0.038, 0.0081, 0.6839], ["F", "4a", 0.1787, 0.1222, 0.4611]], "relaxed_in": "r²SCAN+rVV10", "starting_structure": "a calculated one from the Materials Project"}, "ground_state": {"method": "r²SCAN+rVV10", "program": "dft", "energy_above_hull_meV_per_atom": 6, "magnetic_order": "none"}, "notes_on_the_results": {"notes": ["Of the 4.95 that the ions add to the mean permittivity, 0.55 comes from the vibration at 481 cm⁻¹ (kinetic energy 74% F and 25% I), 0.51 from that at 185 cm⁻¹ (78% F and 21% I) and 0.47 from that at 55 cm⁻¹ (59% I, 28% F and 13% O). The polar vibrations' mean frequency, weighted by what each adds and taken over inverse squares, is 112 cm⁻¹.", "The lowest optical vibration's kinetic energy is 61% I, 28% F and 12% O, and the highest one's 87% O.", "The remaining notes are on the crystal's structure and ground state.", "Learned potentials relaxed some other structures of this formula and put them higher, and DFT didn't calculate them, so one may still be lower."]}, "run_times": {"this_property": ["r²SCAN+rVV10 finite-difference Γ-point phonons with their ground state (20 atoms, 32 k-points): 97 s on 16 vCPUs (AMD EPYC).", "r²SCAN DFPT permittivity and Born charges with their ground state (20 atoms, 32 k-points, further k-points of its own for the field's response): 19 s on 16 vCPUs (AMD EPYC).", "Together these used 31 vCPU-minutes."]}}